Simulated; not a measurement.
{"formula": "BaPd3Al2", "space_group": "P6/mmm", "property": "electric field gradients and quadrupole couplings", "method": {"name": "r²SCAN", "program": "our DFT code", "known_error": "In our tests on 74 crystals, 83 quadrupole couplings of various elements lay typically 10% from the measured ones, and within 25% four times in five, though small ones can be far off."}, "notes": ["The gradients are for atoms at rest. Vzz is the tensor's principal value of largest size. A coupling is the size of eQVzz/h, for the isotope's tabulated quadrupole moment Q (Stone, IAEA, INDC(NDS)-0833, 2021).", "The gradient at Pd is what is left of large parts that cancel. In our repeats of gradients over 0.3 × 10²¹ V/m² that passed our other checks, our DFT code's and VASP's sizes differed by over a quarter at 3 of 36 sites of Pd and 12 of 55 of Pt."], "caution": "Some of these results are doubtful; see the notes after them.", "values": {"sites": {"Ba": {"Vzz_1e21_V_per_m2": 12.5, "asymmetry": 0.0, "isotope": "137Ba", "quadrupole_coupling_size_MHz": 71.4, "highest_NQR_line_MHz": 35.7}, "Pd": {"Vzz_1e21_V_per_m2": 6.62, "asymmetry": 0.68, "isotope": "105Pd", "quadrupole_coupling_size_MHz": 106, "highest_NQR_line_MHz": 29.5}, "Al": {"Vzz_1e21_V_per_m2": -2.24, "asymmetry": 0.0, "Vzz_axis": "along c", "isotope": "27Al", "quadrupole_coupling_size_MHz": 7.94, "highest_NQR_line_MHz": 2.38}}}, "structure": {"cell": {"a": 5.834, "c": 3.931}, "sites": [["Ba", "1a", 0, 0, 0], ["Pd", "3g", 0.5, 0, 0.5], ["Al", "2c", "1/3", "2/3", 0]], "relaxed_in": "r²SCAN", "starting_structure": "a calculated one from the Alexandria database"}, "ground_state": {"method": "r²SCAN", "program": "our DFT code", "energy_above_hull_meV_per_atom": 19, "magnetic_order": "none"}, "notes_on_the_results": {"notes": ["By Löwdin's projections, Al's p orbital along the axis of Vzz holds 0.82 electrons, and the two across it 0.69 each on average. These counts move charge from anions to cations, so they compare only between sites with like neighbours, and to about 0.03 electron. In our tests an imbalance of under 0.2 electron followed the gradient poorly.", "At Ba and Pd, a coarser mesh of k-points may change the gradient by up to a quarter, or by 0.04 × 10²¹ V/m² where it is small."]}, "run_times": {"this_property": ["Our DFT code, r²SCAN single point with electric field gradients, 2 runs (6 atoms): 15 s (1,936 k-points) and 26 s (4,116 k-points) on 4 vCPUs (AMD EPYC).", "Our DFT code, r²SCAN single point (6 atoms, 1,053 k-points): 16 s on 4 vCPUs (AMD EPYC).", "Together these used 3.8 vCPU-minutes."]}}